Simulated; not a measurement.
{"series": "surface segregation, as the crystal changes (dopant: Bi; its sublattice: anion sites; face: (110); cover: none)", "what_changes": "the crystal", "about": "These values are gathered from the members' own records, and the series may have further members that aren't given here. A pair of members is compared in the methods that have both. The methods disagree on it if two put it in opposite orders, each by more than any stated margin, and it's otherwise too close to tell if one is within that margin. Signs are counted likewise. A percentage is null where the mean size is within the margin. Agreement between methods doesn't show that they're right.", "quantities": [{"quantity": "the segregation energy from a deep layer to the lowest site in the outermost layer of the atoms that it replaces, with any cover left in place, in eV", "methods_and_checks": ["Plane-wave PAW DFT on slabs in the DFT code, with no zero-point terms. The structures were relaxed with r²SCAN+rVV10, and any other method is a single point on those. This sort of step missed our check against measurements. Against 6 measured segregation enthalpies on Si(001) and Ge(001), r²SCAN+rVV10 was off by 0.29 eV on average (53% of their mean size), and too low in 4. On the same structures the error was 0.30 eV (53%) in HSE06-D3(BJ), 0.26 eV (47%) in rev-vdW-DF2, 0.28 eV (51%) in RPBE. Of 9 differences over 0.3 eV between those cases, r²SCAN+rVV10 had the right sign in 8, and was off by 0.39 eV (72%) on average. The references are all one laboratory's, from growth that may not have reached equilibrium, and no compound was checked. RPBE has no dispersion term, so can put a state that dispersion binds, as it does a large adsorbed molecule, far too high. The methods' agreement is therefore also counted without it. "], "members": [{"member": "AlAs", "r²SCAN+rVV10": -0.87, "HSE06-D3(BJ)": -0.78, "rev-vdW-DF2": -0.88, "RPBE": -0.92, "ωB97M-V": -0.78}, {"member": "AlSb", "r²SCAN+rVV10": -0.3, "HSE06-D3(BJ)": -0.29, "rev-vdW-DF2": -0.31, "RPBE": -0.33, "ωB97M-V": -0.28}, {"member": "GaAs", "r²SCAN+rVV10": -0.83, "HSE06-D3(BJ)": -0.75, "rev-vdW-DF2": -0.83, "RPBE": -0.87, "ωB97M-V": -0.78}, {"member": "GaP", "r²SCAN+rVV10": -1.36, "HSE06-D3(BJ)": -1.24, "rev-vdW-DF2": -1.41, "RPBE": -1.48, "ωB97M-V": -1.27}, {"member": "GaSb", "r²SCAN+rVV10": -0.3, "HSE06-D3(BJ)": -0.3, "rev-vdW-DF2": -0.29, "RPBE": -0.31}, {"member": "InAs", "r²SCAN+rVV10": -0.69, "HSE06-D3(BJ)": -0.63, "rev-vdW-DF2": -0.67, "RPBE": -0.71, "ωB97M-V": -0.66}, {"member": "InP", "r²SCAN+rVV10": -1.11, "HSE06-D3(BJ)": -1.01, "rev-vdW-DF2": -1.12, "RPBE": -1.19, "ωB97M-V": -1.05}, {"member": "InSb", "r²SCAN+rVV10": -0.26, "HSE06-D3(BJ)": -0.27, "rev-vdW-DF2": -0.25, "RPBE": -0.27, "ωB97M-V": -0.3}], "agreement": {"margin": 0.03, "all methods but RPBE": {"on_each_member's_sign": {"agree": 8, "disagree": 0}, "on_each_pair's_order": {"agree": 24, "disagree": 0, "too_close_to_tell": 4}}, "all methods": {"on_each_member's_sign": {"agree": 8, "disagree": 0}, "on_each_pair's_order": {"agree": 24, "disagree": 0, "too_close_to_tell": 4}}, "HSE06-D3(BJ) against r²SCAN+rVV10": {"on_each_member's_sign": {"agree": 8, "disagree": 0}, "on_each_pair's_order": {"agree": 24, "disagree": 0, "too_close_to_tell": 4}, "mean_difference": 0.0563, "mean_absolute_difference_as_percent_of_the_mean_size": 8.2, "mean_absolute_difference_in_changes_between_members_as_percent_of_their_mean_size": 12.3}, "rev-vdW-DF2 against r²SCAN+rVV10": {"on_each_member's_sign": {"agree": 8, "disagree": 0}, "on_each_pair's_order": {"agree": 27, "disagree": 0, "too_close_to_tell": 1}, "mean_difference": -0.005, "mean_absolute_difference_as_percent_of_the_mean_size": 2.1, "mean_absolute_difference_in_changes_between_members_as_percent_of_their_mean_size": 4.9}, "ωB97M-V against r²SCAN+rVV10": {"on_each_member's_sign": {"agree": 7, "disagree": 0}, "on_each_pair's_order": {"agree": 19, "disagree": 0, "too_close_to_tell": 2}, "mean_difference": 0.0429, "mean_absolute_difference_as_percent_of_the_mean_size": 7.0, "mean_absolute_difference_in_changes_between_members_as_percent_of_their_mean_size": 11.0}, "RPBE against r²SCAN+rVV10": {"on_each_member's_sign": {"agree": 8, "disagree": 0}, "on_each_pair's_order": {"agree": 27, "disagree": 0, "too_close_to_tell": 1}, "mean_difference": -0.045, "mean_absolute_difference_as_percent_of_the_mean_size": 6.3, "mean_absolute_difference_in_changes_between_members_as_percent_of_their_mean_size": 9.0}}}, {"quantity": "the segregation energy from a deep layer to the lowest site in the second outermost layer of the atoms that it replaces, with any cover left in place, in eV", "methods_and_checks": ["Plane-wave PAW DFT on slabs in the DFT code, with no zero-point terms. The structures were relaxed with r²SCAN+rVV10, and any other method is a single point on those. This sort of step missed our check against measurements. Against 6 measured segregation enthalpies on Si(001) and Ge(001), r²SCAN+rVV10 was off by 0.29 eV on average (53% of their mean size), and too low in 4. On the same structures the error was 0.30 eV (53%) in HSE06-D3(BJ), 0.26 eV (47%) in rev-vdW-DF2, 0.28 eV (51%) in RPBE. Of 9 differences over 0.3 eV between those cases, r²SCAN+rVV10 had the right sign in 8, and was off by 0.39 eV (72%) on average. The references are all one laboratory's, from growth that may not have reached equilibrium, and no compound was checked. RPBE has no dispersion term, so can put a state that dispersion binds, as it does a large adsorbed molecule, far too high. The methods' agreement is therefore also counted without it. "], "members": [{"member": "AlAs", "r²SCAN+rVV10": -0.13, "HSE06-D3(BJ)": -0.09, "rev-vdW-DF2": -0.14, "RPBE": -0.14, "ωB97M-V": -0.09}, {"member": "AlSb", "r²SCAN+rVV10": -0.03, "HSE06-D3(BJ)": -0.01, "rev-vdW-DF2": -0.03, "RPBE": -0.03, "ωB97M-V": -0.02}, {"member": "GaAs", "r²SCAN+rVV10": -0.14, "HSE06-D3(BJ)": -0.1, "rev-vdW-DF2": -0.16, "RPBE": -0.16, "ωB97M-V": -0.1}, {"member": "GaP", "r²SCAN+rVV10": -0.22, "HSE06-D3(BJ)": -0.16, "rev-vdW-DF2": -0.27, "RPBE": -0.27, "ωB97M-V": -0.17}, {"member": "GaSb", "r²SCAN+rVV10": -0.03, "HSE06-D3(BJ)": -0.02, "rev-vdW-DF2": -0.04, "RPBE": -0.04}, {"member": "InAs", "r²SCAN+rVV10": -0.1, "HSE06-D3(BJ)": -0.07, "rev-vdW-DF2": -0.11, "RPBE": -0.1, "ωB97M-V": -0.07}, {"member": "InP", "r²SCAN+rVV10": -0.16, "HSE06-D3(BJ)": -0.11, "rev-vdW-DF2": -0.19, "RPBE": -0.18, "ωB97M-V": -0.11}, {"member": "InSb", "r²SCAN+rVV10": -0.02, "HSE06-D3(BJ)": -0.01, "rev-vdW-DF2": -0.03, "RPBE": -0.03, "ωB97M-V": -0.01}], "agreement": {"margin": 0.03, "all methods but RPBE": {"on_each_member's_sign": {"agree": 5, "disagree": 0, "too_close_to_tell": 3}, "on_each_pair's_order": {"agree": 20, "disagree": 0, "too_close_to_tell": 8}}, "all methods": {"on_each_member's_sign": {"agree": 5, "disagree": 0, "too_close_to_tell": 3}, "on_each_pair's_order": {"agree": 20, "disagree": 0, "too_close_to_tell": 8}}, "HSE06-D3(BJ) against r²SCAN+rVV10": {"on_each_member's_sign": {"agree": 5, "disagree": 0, "too_close_to_tell": 3}, "on_each_pair's_order": {"agree": 20, "disagree": 0, "too_close_to_tell": 8}, "mean_difference": 0.0325, "mean_absolute_difference_as_percent_of_the_mean_size": 31.3, "mean_absolute_difference_in_changes_between_members_as_percent_of_their_mean_size": 25.7}, "rev-vdW-DF2 against r²SCAN+rVV10": {"on_each_member's_sign": {"agree": 5, "disagree": 0, "too_close_to_tell": 3}, "on_each_pair's_order": {"agree": 21, "disagree": 0, "too_close_to_tell": 7}, "mean_difference": -0.0175, "mean_absolute_difference_as_percent_of_the_mean_size": 16.9, "mean_absolute_difference_in_changes_between_members_as_percent_of_their_mean_size": 19.9}, "ωB97M-V against r²SCAN+rVV10": {"on_each_member's_sign": {"agree": 5, "disagree": 0, "too_close_to_tell": 2}, "on_each_pair's_order": {"agree": 15, "disagree": 0, "too_close_to_tell": 6}, "mean_difference": 0.0329, "mean_absolute_difference_as_percent_of_the_mean_size": 28.7, "mean_absolute_difference_in_changes_between_members_as_percent_of_their_mean_size": 23.3}, "RPBE against r²SCAN+rVV10": {"on_each_member's_sign": {"agree": 5, "disagree": 0, "too_close_to_tell": 3}, "on_each_pair's_order": {"agree": 21, "disagree": 0, "too_close_to_tell": 7}, "mean_difference": -0.015, "mean_absolute_difference_as_percent_of_the_mean_size": 14.5, "mean_absolute_difference_in_changes_between_members_as_percent_of_their_mean_size": 19.9}}}]}